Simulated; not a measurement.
{"formula": "La3YIr2", "space_group": "C2/m", "property": "Bader charges", "method": {"name": "r²SCAN, with Bader's analysis of the density", "program": "our DFT code", "known_error": "In our tests on over 100 crystals, our DFT code's and VASP's mean charges of an element differed by 0.01 e in the median, and by about 0.3 e at most, in perchlorates, where our DFT code's match a calculation with all the electrons."}, "notes": ["Sites are numbered by element in the order of the structure's list, and are given only where an element's atoms differ by 0.05 e or more.", "A Bader charge is not an oxidation state: in a salt it's usually smaller, and in an alloy it also counts how the atoms share the space.", "Our own script averages the atoms' charges, and gives any maximum of the density on a bond between two like atoms of a non-metal or metalloid to those atoms.", "Electrons between the atoms, as in an electride, count as an atom's unless the density has a maximum there.", "The values leave out spin–orbit coupling."], "caution": "The crystal's structure or ground state is in some doubt; see the notes after the results.", "values": {"mean_charges_e": {"La": 1.08, "Y": 1.53, "Ir": -2.38}, "charges_of_unlike_sites_e": {"La1": 1.06, "La2": 1.13, "La3": 1.05}, "mean_basin_volumes_Å3": {"La": 31.2, "Y": 18.2, "Ir": 38.0}}, "structure": {"cell": {"a": 17.097, "b": 4.357, "c": 11.545, "beta": 119.02}, "sites": [["La", "4i", 0.048, 0, 0.2325], ["La", "4i", 0.2117, 0, 0.5945], ["La", "4i", 0.3296, 0, 0.9737], ["Y", "4i", 0.4236, 0, 0.3361], ["Ir", "4i", 0.138, 0, 0.8384], ["Ir", "4i", 0.384, 0, 0.5719]], "relaxed_in": "r²SCAN", "starting_structure": "a calculated one from the Alexandria database"}, "ground_state": {"method": "r²SCAN", "program": "our DFT code", "energy_above_hull_meV_per_atom": 21, "magnetic_order": "ferromagnetic"}, "notes_on_the_results": {"notes": ["The remaining notes are on the crystal's structure and ground state.", "DFT often gives a metal weak moments that the real one lacks, so this one's may not be real."]}, "run_times": {"this_property": ["Our DFT code, r²SCAN single point with Bader charges (12 atoms, 240 k-points, spin-polarised): 2.3 min on 16 vCPUs (AMD EPYC)."]}}